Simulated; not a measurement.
{"formula": "C11H9Cl2N3O", "space_group": "P-1", "property": "orbital make-up of the electronic states", "method": {"name": "r²SCAN+rVV10, with Löwdin's projections of the states", "program": "our DFT code", "known_error": "In our tests on 61 crystals, our DFT code and VASP agreed within 0.05 eV on a centre and 1 point on a share nine times in ten, but another choice of orbitals often changes a share by 10 to 60% of itself, and typically moves a centre by 0.1 eV, or by 0.3 for an early metal's d and 0.7 for a metal's p."}, "notes": ["Our DFT code projects the states on free atoms' orbitals, made orthogonal by Löwdin's method, and our own script averages over energy, so counts and shares are approximate.", "A shell's centre is the mean energy of the middle 80% of its filled states, over all its element's atoms, and its marks are the means around their 10% and 90% points. Its count includes its share of the bonds, so a formally empty shell has one too.", "What a shell has below the lowest energy that is counted, as in the 2s bands of N, O and F, is left out, so its count can be short.", "Energies are from the valence-band top, and states are counted down to −12 eV. A shell may have gaps between its marks, so its centre is a mean and needn't be a level. Weight in a distant band can pull a mark far out, and the centre too.", "The shares of the highest filled and the lowest empty state are means over any states that are degenerate with them. Those within 0.3 eV can differ, since a flatter band nearby can outweigh that state.", "The rest of the states lies in shells that aren't named, such as most elements' outer s, or in no orbital, as between the atoms.", "The remaining notes are on the crystal's structure and ground state.", "In a crystal of molecules, the gap in r²SCAN+rVV10 was typically 35 to 45% narrower than by G₀W₀ in our tests."], "values": {"filled_shells": {"C 2p": {"electrons_per_atom": 2.7, "centre_eV": -4.78, "lower_mark_eV": -9.2, "upper_mark_eV": -0.7}, "H 1s": {"electrons_per_atom": 0.7, "centre_eV": -5.49, "lower_mark_eV": -9.8, "upper_mark_eV": -2.9}, "O 2p": {"electrons_per_atom": 4.6, "centre_eV": -2.98, "lower_mark_eV": -6.4, "upper_mark_eV": -0.1}, "N 2p": {"electrons_per_atom": 3.5, "centre_eV": -3.73, "lower_mark_eV": -9.8, "upper_mark_eV": -0.6}, "Cl 3p": {"electrons_per_atom": 5.0, "centre_eV": -2.92, "lower_mark_eV": -6.3, "upper_mark_eV": -1.0}}, "shares_within_0.3_eV_of_the_valence_band_top_percent": {"C 2p": 48, "O 2p": 29, "Cl 3p": 12, "N 2p": 7, "H 1s": 1, "the rest": 2}, "shares_within_0.3_eV_of_the_conduction_band_bottom_percent": {"C 2p": 72, "O 2p": 17, "Cl 3p": 3, "H 1s": 3, "the rest": 4}, "shares_of_the_highest_filled_state_percent": {"C 2p": 44, "O 2p": 25, "Cl 3p": 15, "N 2p": 13, "H 1s": 1, "the rest": 2}, "shares_of_the_lowest_empty_state_percent": {"C 2p": 73, "O 2p": 16, "Cl 3p": 4, "H 1s": 2, "the rest": 5}}, "structure": {"cell": {"a": 6.66, "b": 6.9, "c": 12.22, "alpha": 80.84, "beta": 78.62, "gamma": 74.15}, "sites": [["C", "2i", -0.0032, 0.3738, 0.1207], ["C", "2i", 0.1878, 0.1355, 0.0317], ["C", "2i", 0.2333, 0.798, 0.5092], ["C", "2i", 0.2774, 0.5505, 0.1268], ["C", "2i", 0.3081, 0.4158, 0.3294], ["C", "2i", 0.3284, 0.2712, 0.5271], ["C", "2i", 0.3397, 0.8518, 0.4039], ["C", "2i", 0.3448, 0.7139, 0.5968], ["C", "2i", 0.424, 0.4657, 0.213], ["C", "2i", 0.4353, 0.3216, 0.4203], ["C", "2i", 0.4396, 0.1833, 0.6142], ["H", "2i", 0.1303, 0.5176, 0.8357], ["H", "2i", 0.0637, 0.82, 0.5225], ["H", "2i", 0.1413, 0.6668, 0.1595], ["H", "2i", 0.1573, 0.3062, 0.5423], ["H", "2i", 0.2385, -0.0008, 0.9901], ["H", "2i", 0.2567, 0.676, 0.6781], ["H", "2i", 0.3609, 0.6179, 0.0508], ["H", "2i", 0.4553, 0.6687, 0.814], ["H", "2i", 0.509, 0.5791, 0.2173], ["O", "2i", 0.1152, 0.4537, 0.3487], ["N", "2i", 0.0152, 0.7895, 0.9194], ["N", "2i", 0.1949, 0.395, 0.0973], ["N", "2i", 0.3211, 0.2427, 0.0395], ["Cl", "2i", 0.1977, 0.9589, 0.2966], ["Cl", "2i", 0.3054, 0.1192, 0.7451]], "relaxed_in": "r²SCAN+rVV10", "starting_structure": "a measured one from the Crystallography Open Database"}, "ground_state": {"method": "r²SCAN+rVV10", "program": "our DFT code", "energy_above_hull_meV_per_atom": 337, "magnetic_order": "none"}, "notes_on_the_results": {"notes": ["The remaining notes are on the crystal's structure and ground state.", "Its volume ends 8% smaller than in the measured structure from which it began. The calculation leaves out thermal and zero-point expansion."]}, "run_times": {"this_property": ["Our DFT code, r²SCAN+rVV10 single point with density of states (52 atoms, 48 k-points, 405-point k-mesh for the density of states): 2.9 min on 16 vCPUs (Intel Xeon)."]}}